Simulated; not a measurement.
{"formula": "Ce2S3F", "space_group": "Ibam", "property": "plasma frequency and Fermi velocity", "method": {"name": "r²SCAN", "program": "The DFT code and BoltzTraP2 26.3.1", "known_error": "In our tests on 28 metals, its plasma frequencies missed the measured ones by 13% in the median and were mostly too high, most of all in the magnets Fe and FeSn, at 1.7 and 2.6 times the measured."}, "notes": ["BoltzTraP2 interpolated the bands from 308 irreducible k-points. The sums over the Fermi surface are at 300 K, without spin–orbit coupling. The plasma frequency is Drude's, unscreened. All electrons are taken to have one mean free path λ, which isn't calculated. Correlations that make electrons heavier are left out.", "These are the figures of the magnetic order that is given, and can change much with that order.", "Where Ce's 4f states lie at the Fermi level, their correlation can make the real velocity and plasma frequency far lower.", "The remaining notes are on the crystal's structure and ground state.", "r²SCAN leaves the 4f electron of trivalent Ce at the Fermi level, which can make an insulator a metal. A partly filled 4f shell has several states in r²SCAN, and a calculation can end in one that is up to 0.1 eV per atom above the lowest.", "r²SCAN can give a metal moments that are too large, or that the real one lacks, and can choose the wrong order."], "caution": "Some of these results are doubtful; see the notes after them.", "structure": {"cell": {"a": 6.436, "b": 12.638, "c": 6.976}, "sites": [["Ce", "8j", 0.2351, 0.13, 0], ["S", "4a", 0, 0, 0.25], ["S", "8g", 0, 0.2659, 0.25], ["F", "4d", 0.5, 0, 0]], "relaxed_in": "r²SCAN", "starting_structure": "a calculated one from the Alexandria database"}, "values": {"plasma_frequency_eV": 0.33, "rms_fermi_velocity_1e5_m_per_s": 0.21, "resistivity_times_mean_free_path_1e-16_ohm_m2": 110, "lowest_plasma_frequency_eV": 0.12, "highest_plasma_frequency_eV": 0.43, "resistivity_times_mean_free_path_along_best_axis_1e-16_ohm_m2": 69.9, "resistivity_times_mean_free_path_along_worst_axis_1e-16_ohm_m2": 596, "spin_polarisation_of_current_percent": 100}, "ground_state": {"method": "r²SCAN", "program": "dft", "energy_above_hull_meV_per_atom": 83, "magnetic_order": "ferromagnetic", "kind_of_order_is_decided_in_this_method": false}, "notes_on_the_results": {"notes": ["The plasma frequency is 0.43 eV along a, 0.35 along c and 0.12 along b, with a root mean square of 0.33.", "The resistivity times λ is 69.9 × 10⁻¹⁶ Ω m² along a, 88.5 along c and 596 along b, with a harmonic mean of 110.", "The mean plasma frequency is 0.33 eV for the majority spin and 0.00 eV for the minority spin, which add in squares. In these sums the two spins have 2.24 and 0.00 states per eV and atom. With one relaxation time, the current's spin polarisation is 100%, in favour of the majority spin.", "A plasma frequency under 0.2 eV may be mostly the k-mesh's noise.", "The remaining notes are on the crystal's structure and ground state.", "The magnetic order is undecided, since the lowest states are too close to rank with confidence."]}, "run_times": {"this_property": ["r²SCAN single point with band energies, 5 runs (12 atoms, 384 k-points, spin-polarised): from 34 s (bands at 48 k-points) to 91 s (bands at 308 k-points) on 16 vCPUs (Intel Xeon), summing to 4.8 min.", "BoltzTraP2, band interpolation and Boltzmann transport, 3 runs (12 atoms, 4 bands): from 3 s (48 irreducible k-points) to 5 s (308 irreducible k-points) on 4 vCPUs (AMD EPYC), summing to 12 s.", "Together these used 77 vCPU-minutes."]}}